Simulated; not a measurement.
{"formula": "PbHF3", "space_group": "P2_1/m", "property": "Bader charges", "method": {"name": "r²SCAN, with Bader's analysis of the density", "program": "our DFT code", "known_error": "In our tests on over 100 crystals, our DFT code's and VASP's mean charges of an element differed by 0.01 e in the median, and by about 0.3 e at most, in perchlorates, where our DFT code's match a calculation with all the electrons."}, "notes": ["A Bader charge is not an oxidation state: in a salt it's usually smaller, and in an alloy it also counts how the atoms share the space.", "Our own script averages the atoms' charges, and gives any maximum of the density on a bond between two like atoms of a non-metal or metalloid to those atoms.", "The values leave out spin–orbit coupling.", "The remaining notes are on the crystal's structure and ground state.", "Without spin–orbit coupling, the gap in r²SCAN of a halide of Tl or Pb is typically about 10% too narrow.", "With spin–orbit coupling a gap in r²SCAN is usually too narrow, so it needn't be nearer the real one than the gap without."], "values": {"mean_charges_e": {"Pb": 1.65, "H": 0.74, "F": -0.8}, "mean_basin_volumes_Å3": {"Pb": 19.9, "H": 0.8, "F": 13.9}}, "structure": {"cell": {"a": 4.946, "b": 4.041, "c": 6.444, "beta": 103.66}, "sites": [["Pb", "2e", 0.18, 0.25, 0.2977], ["H", "2e", 0.3576, 0.25, 0.8572], ["F", "2e", 0.1127, 0.25, 0.8784], ["F", "2e", 0.563, 0.25, 0.8425], ["F", "2e", 0.7581, 0.25, 0.449]], "relaxed_in": "r²SCAN", "starting_structure": "a calculated one from the Open Quantum Materials Database"}, "ground_state": {"method": "r²SCAN", "program": "our DFT code", "energy_above_hull_meV_per_atom": 0, "magnetic_order": "none"}, "run_times": {"this_property": ["Our DFT code, r²SCAN single point with Bader charges (10 atoms, 288 k-points): 21 s on 4 vCPUs (Intel Xeon)."]}}